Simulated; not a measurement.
{"formula": "C12H14CdN4O7S", "space_group": "Cc", "property": "effective masses", "method": {"name": "r²SCAN+rVV10 without spin–orbit coupling or phonons, as the bare bands' conductivity masses, averaged over each edge's carriers at 300 K", "program": "The DFT code and BoltzTraP2 26.3.1"}, "notes": ["A carrier's mass is the harmonic mean over directions.", "The distance to the next band is the least at one k-point, among the states within 0.1 eV of the edge.", "A density-of-states mass gives the effective density of states at 300 K, and can lie under the conductivity mass where a band isn't parabolic.", "Values are capped at 50 mₑ. A heavier mass is only rough, and the interpolation's noise can make it far too light.", "Coordinates of k are in the reciprocal axes of the conventional cell.", "The remaining notes are on the crystal's structure and ground state.", "The gap in r²SCAN+rVV10 is typically 20 to 30% too narrow, by our tests."], "caution": "Some of these results are doubtful; see the notes after them.", "values": {"electron_mass_mₑ": 16, "electron_masses_by_direction_mₑ": {"at 4° from a": 6.0, "at 4° from the normal to the ab plane": 42, "along b": "over 50"}, "electron_density_of_states_mass_mₑ": 10, "effective_density_of_conduction_states_at_300_K_per_cm3": 7.9e+20, "conduction_bottom_at": "zone-boundary point k = (0, 1, 0)", "distance_to_the_next_conduction_band_eV": 0.0, "hole_mass_mₑ": 9.3, "hole_masses_by_direction_mₑ": {"along c": 3.5, "normal to the bc plane": 28, "along b": "over 50"}, "hole_density_of_states_mass_mₑ": 8.0, "effective_density_of_valence_states_at_300_K_per_cm3": 5.7e+20, "valence_top_at": "zone-boundary point k = (0.5, 0.5, 0)", "distance_to_the_next_valence_band_eV": 0.0}, "structure": {"cell": {"a": 7.39, "b": 30.304, "c": 8.011, "beta": 115.97}, "sites": [["Cd", "4a", -0.0008, 0.1749, -0.0029], ["C", "4a", 0.0266, 0.4708, 0.1742], ["C", "4a", 0.0735, 0.3603, 0.4559], ["C", "4a", 0.1215, 0.2878, 0.5457], ["C", "4a", 0.1504, 0.4421, 0.7609], ["C", "4a", 0.2185, 0.4833, 0.2001], ["C", "4a", 0.2454, 0.1015, 0.8798], ["C", "4a", 0.2802, 0.4732, 0.7445], ["C", "4a", 0.3158, 0.0798, 0.2422], ["C", "4a", 0.3806, 0.1409, 0.9452], ["C", "4a", 0.3958, 0.0019, 0.1883], ["C", "4a", 0.43, 0.2134, 0.0368], ["C", "4a", 0.4567, 0.0457, 0.2313], ["O", "4a", 0.0335, 0.134, 0.3614], ["O", "4a", 0.1419, 0.3365, 0.9086], ["O", "4a", 0.1732, 0.1926, 0.3107], ["O", "4a", 0.2082, 0.1783, 0.5886], ["O", "4a", 0.2664, 0.3786, 0.1531], ["O", "4a", 0.308, 0.3074, 0.1814], ["O", "4a", 0.4893, 0.2491, 0.4936], ["N", "4a", 0.1372, 0.1675, 0.4234], ["N", "4a", 0.1913, 0.3248, 0.5047], ["N", "4a", 0.2371, 0.3418, 0.0773], ["N", "4a", 0.3118, 0.1779, 0.9871], ["H", "4a", 0.1038, 0.2698, 0.0663], ["H", "4a", 0.133, 0.3902, 0.4239], ["H", "4a", 0.131, 0.1071, 0.7375], ["H", "4a", 0.2003, 0.4084, 0.7995], ["H", "4a", 0.2185, 0.2591, 0.5863], ["H", "4a", 0.2444, 0.0076, 0.6645], ["H", "4a", 0.2401, 0.0689, 0.3252], ["H", "4a", 0.3171, 0.459, 0.1842], ["H", "4a", 0.3324, 0.0722, 0.8821], ["H", "4a", 0.3737, 0.2434, 0.0712], ["H", "4a", 0.394, 0.1107, 0.2996], ["H", "4a", 0.3766, 0.2292, 0.4244], ["H", "4a", 0.43, 0.4633, 0.7665], ["H", "4a", 0.4798, 0.0632, 0.64], ["S", "4a", 0.1064, 0.0903, 0.0135]], "relaxed_in": "r²SCAN+rVV10", "starting_structure": "a measured one from the Crystallography Open Database"}, "ground_state": {"method": "r²SCAN+rVV10", "program": "dft", "energy_above_hull_meV_per_atom": 421, "magnetic_order": "none"}, "notes_on_the_results": {"notes": ["Electrons, whose edge lies at the zone-boundary point k = (0, 1, 0): 6.02 mₑ at 4° from a, 41.9 at 4° from the normal to the ab plane and 500 along b, with a harmonic mean of 15.6. Their density-of-states mass, with all bands and valleys, is 9.97 mₑ. At the edge's own wavevector, the next band lies 0.06 eV higher. Among the states within 0.1 eV of the edge, that vertical distance falls to zero.", "The valence band comes within 0.02 eV of its top at the zone-boundary point k = (0, 1, 0) too.", "Holes, whose edge lies at the zone-boundary point k = (0.5, 0.5, 0): 3.50 mₑ along c, 28.5 normal to the bc plane and 400 along b, with a harmonic mean of 9.27. Their band comes within 0.02 eV of that edge at the zone-boundary point k = (0, 1, 0), where the gap counts as direct. Their density-of-states mass, with all bands and valleys, is 8.04 mₑ. At the edge's own wavevector, the next band lies 0.22 eV lower. Among the states within 0.1 eV of the edge, that vertical distance falls to zero."], "on_the_method": {"known_error": "We have no test on bands as narrow as its electrons' and holes', whose masses depend strongly on the functional, and whose real carriers often hop as small polarons."}}, "run_times": {"this_property": ["r²SCAN+rVV10 single point with band energies, 6 runs (78 atoms, 12 k-points): from 15 s (bands at 1 k-point) to 4.3 min (bands at 320 k-points) on 16 vCPUs (AMD EPYC), summing to 11 min.", "BoltzTraP2, band interpolation and Boltzmann transport (78 atoms, 10 bands, 150 irreducible k-points): 5 s on 4 vCPUs (AMD EPYC).", "Together these used 3.0 vCPU-hours."]}}